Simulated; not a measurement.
{"formula": "CsNa3Li12Ge4O16", "space_group": "I4/m", "property": "dielectric response", "method": {"name": "r²SCAN perturbation theory, at 0 K", "program": "dft", "known_error": "In our tests against measurements, in r²SCAN, electronic permittivities of main-group and closed-shell compounds were typically 4% too high (65 crystals), and static ones under 20 were 4% off (85, mostly measured at room temperature)."}, "notes": ["The indices and the reflectance, at normal incidence, hold well below the gap and above the vibrations, and the polarisability is by Clausius and Mossotti's relation. A single permittivity is a mean over directions, and the single index and the reflectance follow from the mean electronic permittivity. The principal indices are listed lowest first, and the birefringence is their spread.", "Tensors have x along a and y in the plane of a and b, and a Born tensor is that of the atom at its site's listed position, with a row for each direction of the field. An element's sites are numbered in the structure's order.", "The listed frequencies are harmonic, at Γ and transverse, with each degenerate set given once. Stability away from Γ wasn't calculated.", "The remaining notes are on the crystal's structure and ground state.", "The gap in r²SCAN is typically 20 to 30% too narrow, by our tests."], "structure": {"cell": {"a": 11.141, "c": 6.472}, "sites": [["Cs", "2a", 0, 0, 0], ["Na", "2b", 0, 0, 0.5], ["Na", "4d", 0, 0.5, 0.25], ["Li", "8h", 0.0787, 0.284, 0], ["Li", "16i", 0.1013, 0.7662, 0.2547], ["Ge", "8h", 0.2184, 0.5812, 0], ["O", "8h", 0.096, 0.6798, 0], ["O", "8h", 0.1617, 0.4321, 0], ["O", "16i", 0.0894, 0.1938, 0.2748]], "relaxed_in": "r²SCAN", "starting_structure": "a calculated one from the Materials Project"}, "values": {"static_permittivity": 10.4, "electronic_permittivity": 2.79, "ionic_permittivity": 7.59, "refractive_index": 1.67, "principal_refractive_indices": [1.669, 1.67, 1.67], "birefringence": 0.001, "reflectance_below_the_gap": 0.063, "electronic_polarisability_Å3_per_formula_unit": 35.8, "static_permittivity_tensor": [[10.7, 0, 0], [0, 10.7, 0], [0, 0, 9.79]], "electronic_permittivity_tensor": [[2.79, 0, 0], [0, 2.79, 0], [0, 0, 2.79]], "born_charges_e": [{"site": "Cs", "mean": 1.49, "tensor": [[1.46, -0.08, 0], [0.08, 1.46, 0], [0, 0, 1.53]]}, {"site": "Na1", "mean": 1.16, "tensor": [[1.21, -0.03, 0], [0.03, 1.21, 0], [0, 0, 1.07]]}, {"site": "Na2", "mean": 1.06, "tensor": [[1.06, 0.03, 0], [-0.03, 1.06, 0], [0, 0, 1.08]]}, {"site": "Li1", "mean": 1.09, "tensor": [[1.11, 0.05, 0], [0.02, 1.02, 0], [0, 0, 1.13]]}, {"site": "Li2", "mean": 0.98, "tensor": [[1.0, 0.07, -0.15], [0.07, 0.99, 0.08], [-0.07, 0.08, 0.94]]}, {"site": "Ge", "mean": 2.74, "tensor": [[2.68, 0.05, 0], [-0.03, 2.72, 0], [0, 0, 2.81]]}, {"site": "O1", "mean": -1.73, "tensor": [[-1.95, 0.38, 0], [0.46, -1.72, 0], [0, 0, -1.53]]}, {"site": "O2", "mean": -1.7, "tensor": [[-1.55, -0.35, 0], [-0.26, -2.09, 0], [0, 0, -1.46]]}, {"site": "O3", "mean": -1.77, "tensor": [[-1.54, 0.1, 0.04], [0.06, -1.76, -0.36], [-0.01, -0.39, -2.01]]}], "infrared_active_frequencies_cm-1": [59, 77, 98, 121, 132, 143, 168, 225, 231, 238, 259, 274, 298, 343, 345, 357, 367, 402, 429, 480, 481, 528, 536, 554, 717, 732, 762, 784], "permittivity_that_each_adds": [0.86, 0.61, 1.86, 0.52, 0.02, 0.0, 0.42, 0.03, 0.08, 0.0, 0.0, 0.74, 0.47, 0.09, 0.25, 0.15, 0.1, 0.1, 0.14, 0.18, 0.1, 0.24, 0.09, 0.12, 0.12, 0.14, 0.09, 0.05], "other_optical_frequencies_cm-1": [92, 103, 108, 125, 134, 149, 151, 160, 170, 175, 180, 193, 216, 235, 238, 243, 258, 288, 311, 322, 325, 341, 341, 344, 369, 369, 371, 391, 421, 432, 437, 442, 474, 489, 498, 511, 531, 534, 549, 554, 562, 575, 718, 718, 725, 731, 739, 743, 767, 784], "highest_polar_longitudinal_frequency_cm-1": 831}, "ground_state": {"method": "r²SCAN", "program": "dft", "energy_above_hull_meV_per_atom": 1, "magnetic_order": "none"}, "notes_on_the_results": {"notes": ["Of the 7.59 that the ions add to the mean permittivity, 1.86 comes from the vibration at 98 cm⁻¹ (kinetic energy 36% Cs, 33% Na, 14% Ge and 14% O), 0.86 from that at 59 cm⁻¹ (45% Cs, 37% Na and 10% O) and 0.74 from that at 274 cm⁻¹ (65% Li and 21% O). The polar vibrations' mean frequency, weighted by what each adds and taken over inverse squares, is 110 cm⁻¹.", "The lowest optical vibration's kinetic energy is 45% Cs, 37% Na and 10% O, and the highest one's 90% O.", "The structure's symmetry forbids piezoelectricity."]}, "run_times": {"this_property": ["r²SCAN DFPT Γ-point phonons, permittivity and Born charges with their ground state (36 atoms, 24 k-points, further k-points of its own for the field's response): 67 s on 16 vCPUs (Intel Xeon)."]}}